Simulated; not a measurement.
{"formula": "LiYSiO4", "space_group": "P2_1/c", "property": "effective masses", "method": {"name": "r²SCAN without spin–orbit coupling or phonons, as the bare bands' conductivity masses, averaged over each edge's carriers at 300 K", "program": "The DFT code and BoltzTraP2 26.3.1", "known_error": "In our tests against HSE06 with spin–orbit coupling, r²SCAN's mean masses were 8% off for the electrons of 12 semiconductors and 13% off for the holes of nine, which were mostly too light."}, "notes": ["A carrier's mass is the harmonic mean over directions.", "The distance to the next band is the least at one k-point, among the states within 0.1 eV of the edge.", "The remaining notes are on the crystal's structure and ground state.", "The gap in r²SCAN is typically 20 to 30% too narrow, by our tests."], "values": {"electron_mass_mₑ": 0.64, "electron_masses_by_direction_mₑ": {"at 29° from [101]": 0.55, "along b": 0.61, "at 10° from [10−1]": 0.8}, "electron_density_of_states_mass_mₑ": 0.63, "effective_density_of_conduction_states_at_300_K_per_cm3": 1.2e+19, "conduction_bottom_at": "Γ", "distance_to_the_next_conduction_band_eV": 0.48, "hole_mass_mₑ": 2.9, "hole_masses_by_direction_mₑ": {"at 14° from [10−1]": 1.6, "at 25° from [101]": 4.4, "along b": 5.8}, "hole_density_of_states_mass_mₑ": 3.0, "effective_density_of_valence_states_at_300_K_per_cm3": 1.3e+20, "valence_top_at": "Γ", "distance_to_the_next_valence_band_eV": 0.04}, "structure": {"cell": {"a": 5.405, "b": 6.181, "c": 10.835, "beta": 113.59}, "sites": [["Li", "4e", 0.0799, 0.1337, 0.4305], ["Y", "4e", 0.4465, 0.6177, 0.6523], ["Si", "4e", 0.0947, 0.6512, 0.3588], ["O", "4e", 0.1843, 0.6633, 0.9747], ["O", "4e", 0.2252, 0.0713, 0.9447], ["O", "4e", 0.2312, 0.1402, 0.2236], ["O", "4e", 0.2393, 0.6613, 0.2518]], "relaxed_in": "r²SCAN", "starting_structure": "a calculated one from the Materials Project"}, "ground_state": {"method": "r²SCAN", "program": "dft", "energy_above_hull_meV_per_atom": 0, "magnetic_order": "none"}, "run_times": {"this_property": ["r²SCAN single point with band energies, 5 runs (28 atoms, 30 k-points): from 10 s (bands at 57 k-points) to 28 s (bands at 253 k-points) on 16 vCPUs (AMD EPYC), summing to 1.9 min.", "BoltzTraP2, band interpolation and Boltzmann transport (28 atoms, 10 bands, 464 irreducible k-points): 7 s on 4 vCPUs (Intel Xeon).", "Together these used 31 vCPU-minutes."]}}